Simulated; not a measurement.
{"formula": "YGa", "space_group": "Cmcm", "property": "relaxed structure and ground state", "method": {"name": "HSEsol", "program": "dft", "in_general": "The crystal is relaxed with density functional theory in a plane-wave PAW code, using HSEsol, a hybrid of PBEsol with a quarter of exact exchange at short range, with spin. DFT starts from a learned potential's guess (PET-MAD or PET-OMat) where that lies near the starting structure, and from the starting structure too where the guess goes far. A few collinear magnetic orders are tried wherever a moment survives, and the relaxation keeps the starting symmetry unless such an order lowers it. All this is at 0 K, for perfectly ordered crystals, without zero-point energy, spin–orbit coupling, a Hubbard U or long-range dispersion forces. Here r²SCAN relaxes each crystal first and searches its magnetic orders. HSEsol then relaxes it again on a coarser k-mesh, and its energy is corrected to the usual mesh by the change that r²SCAN shows between the two. In HSE06, where we tested it, that leaves an error of about 2 meV per atom in an insulator, and up to 20 in a metal. Where both functionals give a crystal no moments and a gap of over 0.15 eV, and r²SCAN shows that the coarser mesh displaces its structure, that is corrected in the same way.", "caveats": ["HSEsol keeps HSE06's screening length, which HSE06's authors chose partly by its agreement with 13 solids' measured band gaps."]}, "notes": ["HSEsol began from r²SCAN's result, and ran on a coarser k-mesh. Its energy is corrected to the usual mesh by the change that r²SCAN shows between the two, which in a metal leaves it uncertain by 5 to 20 meV per atom."], "structure": {"cell": {"a": 4.306, "b": 10.764, "c": 4.043}, "sites": [["Y", "4c", 0, 0.1388, 0.25], ["Ga", "4c", 0, 0.4258, 0.25]], "relaxed_in": "HSEsol", "starting_structure": "a measured one from the Crystallography Open Database", "before_relaxation": {"space_group": "Cmcm", "cell": {"a": 4.302, "b": 10.86, "c": 4.073}, "sites": [["Y", "4c", 0, 0.138, 0.25], ["Ga", "4c", 0, 0.417, 0.25]]}}, "values": {"volume_Å3_per_atom": 23.42, "density_g_per_cm3": 5.62, "formation_energy_eV_per_atom": -0.771, "band_gap_eV": 0.0, "magnetic_order": "ferromagnetic", "net_spin_moment_μB_per_formula_unit": 0.16, "largest_atomic_spin_moment_μB": 0.06}, "measured": ["Measured at an unlisted temperature: a = 4.302 Å, b = 10.860 Å and c = 4.073 Å (Schob and Parthé, Acta Crystallographica 19, 214, 1965; COD 2310244). The relaxed volume is 1.5% smaller. In the measured cell, the relaxed fractional coordinates put every atom within 0.10 Å of its measured place."], "notes_on_the_results": {"notes": ["Relaxed YGa: space group Cmcm, 4 atoms in the primitive cell, 23.42 Å³ per atom, 5.62 g/cm³", "Neighbours: Y has 7 Ga (4 at 3.03, 1 at 3.09 and 2 at 3.14 Å) and 6 Y (2 at 3.61 and 4 at 3.80 Å). Ga has 2 Ga at 2.58 Å (103° apart) and 7 Y (4 at 3.03, 1 at 3.09 and 2 at 3.14 Å).", "Formation energy: −0.771 eV per atom, from hcp Y (space group P6_3/mmc, ferromagnetic in the lowest state that our search found in HSEsol, unlike the real metal) and α-Ga (space group Cmce).", "Magnetism: ferromagnetic, with a net moment of 0.16 μB per formula unit (μ₀M = 0.040 T). The moments within atomic spheres, whose radii are about 0.4 of each atom's shortest bond and so grow with it, are Y 0.06 μB. This order is the lowest that a search in r²SCAN found from seven collinear starts. In r²SCAN itself, the best order with opposed spins lies 11.2 meV per Y above parallel spins.", "r²SCAN had relaxed the crystal to 23.90 Å³ per atom.", "Band gap (HSEsol): none, so it is a metal."]}, "run_times": {"this_calculation": ["r²SCAN single point, 12 runs: from 6 s (4 atoms, 120 k-points, spin-polarised) to 25 s (4 atoms, 320 k-points, spin-polarised, light settings) on 4 vCPUs, summing to 2.5 min.", "r²SCAN single point, 3 runs (spin-polarised): from 10 s (8 atoms, 192 k-points, light settings) to 17 s (4 atoms, 2,304 k-points) on 16 vCPUs (Intel Xeon), summing to 38 s.", "r²SCAN relaxation, 3 runs (4 atoms, 5 steps): from 9 s (400 k-points, spin-polarised) to 29 s (2,160 k-points, spin-polarised) on 16 vCPUs, summing to 50 s.", "r²SCAN relaxation (4 atoms, 400 k-points, 4 steps): 13 s on 4 vCPUs (Intel Xeon).", "HSEsol single point, 2 runs (4 atoms, 256 k-points): 42 s and 2.8 min (spin-polarised) on 16 vCPUs.", "HSEsol relaxation, 2 runs (4 atoms, 256 k-points): 5.7 min (6 steps) and 8.5 min (spin-polarised, 4 steps) on 16 vCPUs (AMD EPYC).", "Together these used 5.3 vCPU-hours."]}}